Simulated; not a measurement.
{"formula": "MoCrGaC", "space_group": "P6_3mc", "property": "relaxed structure and formation energy", "method": {"name": "r²SCAN", "program": "dft", "known_error": "On magnetic metals in our tests, it missed measured formation enthalpies by 0.08 eV per atom and volumes by 2% on average. Its competing phases and elements may have used any of our builds. Put on one zero, their energies agreed within 0.13 meV per atom in nine of ten, but about one magnetic run in fifty ended in another state."}, "notes": ["A learned potential took the relaxation's first steps, and DFT finished it. No distortion of lower symmetry was looked for, except any that an order of spins or orbitals brings, so the crystal may be unstable against one.", "The hull is built from a list of measured and predicted phases of these elements, in the same method. Most of those were relaxed by a learned potential and then loosely by DFT, which in a few left the potential's cell as it was.", "In our tests the cohesive energies of 22 transition metals missed by 0.4 eV per atom on average, and a compound carries its elements' errors in proportion.", "The states at the Fermi level are averaged over about 0.1 eV.", "The formation energy is relative to bcc Mo, antiferromagnetic bcc Cr, α-Ga and graphite.", "Our list of phases has no other structure of this formula, so none was compared.", "r²SCAN puts the magnetic metals Cr, Fe and Co too low in energy beside many of their compounds, so one that has been made can seem unstable, most of all where that element is among its competing phases. In our tests, the formation energies of CoSb, Co₂P, Zr₂Co, HfCo₂, FeGe, FeSi and Cr₃Si lay about 0.1 to 0.2 eV per atom above measured ones, but those of Pt's alloys with Cr or Fe (CrPt₃, FePt, FePt₃ and Fe₃Pt) lay about as far below.", "r²SCAN can give a metal moments that are too large, or that the real one lacks, and can choose the wrong order."], "values": {"formation_energy_eV_per_atom": -0.139, "energy_above_hull_meV_per_atom": 3, "cohesive_energy_eV_per_atom": 5.03, "band_gap_eV": 0.0, "states_at_fermi_level_per_eV_per_atom": 0.36, "unenhanced_sommerfeld_coefficient_mJ_per_K2_per_mol_of_atoms": 0.85, "density_g_per_cm3": 7.53, "volume_Å3_per_atom": 12.67, "magnetic_order": "antiferromagnetic", "kind_of_order_is_decided_in_this_method": true, "net_moment_μB_per_formula_unit": 0.0, "dimensions_of_bonding": 3, "is_polar": true, "nearest_neighbours_Å": {"Cr–C": 2.0, "Mo–C": 2.13, "Cr–Ga": 2.73}, "neighbours": {"Mo": "3 C at 2.13 Å, 3 Ga at 2.75 Å, 3 Cr at 2.83 Å and 6 Mo at 3.00 Å", "Cr": "3 C at 2.00 Å, 3 Ga at 2.73 Å, 3 Mo at 2.83 Å and 6 Cr at 3.00 Å", "Ga": "3 Cr at 2.73 Å, 3 Mo at 2.75 Å and 6 Ga at 3.00 Å [anticuboctahedron]", "C": "3 Cr at 2.00 Å and 3 Mo at 2.13 Å [CCr₃Mo₃ octahedron, angles 86 to 97°]"}, "lowest_mixture_of_other_formulas": [{"formula": "MoC", "space_group": "P-6m2", "share_of_atoms": 0.5, "formation_energy_eV_per_atom": -0.159, "structure_is_from": "the Materials Project"}, {"formula": "CrGa", "space_group": "P4/mmm", "share_of_atoms": 0.5, "formation_energy_eV_per_atom": -0.126, "structure_is_by_analogy": true}], "energy_above_that_mixture_meV_per_atom": 3}, "structure": {"cell": {"a": 3.004, "c": 12.967}, "sites": [["Mo", "2b", "1/3", "2/3", 0], ["Cr", "2b", "1/3", "2/3", 0.3278], ["Ga", "2b", "1/3", "2/3", 0.6651], ["C", "2a", 0, 0, 0.4046]], "relaxed_in": "r²SCAN", "before_relaxation": {"source": "a calculated one from the Open Quantum Materials Database", "space_group": "P6_3mc", "cell": {"a": 2.985, "c": 12.851}, "sites": [["Mo", "2b", "1/3", "2/3", 0], ["Cr", "2b", "1/3", "2/3", 0.3284], ["Ga", "2b", "1/3", "2/3", 0.6698], ["C", "2a", 0, 0, 0.4036]]}}, "notes_on_the_results": {"notes": ["Through its 3 C, Mo shares edges with 3 Cr, and corners with 6 Mo (Mo–C–Mo 90°) and 3 Cr. Through its 3 C, Cr shares edges with 3 Mo, and corners with 3 Mo and 6 Cr (Cr–C–Cr 97°). That count leaves out Ga."]}, "run_times": {"relaxation_and_ground_state": ["The learned potential PET-OMat, first guess at the structure, which DFT may not use (8 atoms): 6 s on 4 vCPUs (Intel Xeon).", "r²SCAN single point, 6 runs (8 atoms): from 9 s (432 k-points, light settings) to 46 s (1,156 k-points, spin-polarised) on 4 vCPUs (Intel Xeon), summing to 2.0 min.", "r²SCAN single point, 7 runs (spin-polarised): from 10 s (16 atoms, 288 k-points, light settings) to 64 s (32 atoms, 108 k-points, light settings) on 16 vCPUs (Intel Xeon), summing to 3.9 min.", "r²SCAN relaxation, 2 runs (8 atoms, 441 k-points, spin-polarised): 9 s (5 steps) and 15 s (6 steps) on 16 vCPUs (Intel Xeon).", "r²SCAN single point with band energies (8 atoms, 1,024 k-points, bands at 259 k-points, spin-polarised): 21 s on 16 vCPUs (Intel Xeon).", "Together these used 82 vCPU-minutes."]}}